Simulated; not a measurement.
{"formula": "Mg3Ge6P8", "space_group": "P4_332", "property": "elastic stiffness", "method": {"name": "r²SCAN, from the stresses under strains of about 1% with the atoms relaxed, at 0 K", "program": "dft", "known_error": "In our tests of r²SCAN on semiconductors and insulators without moments, the bulk modulus was typically 6% from the measured one (167 crystals), and the shear modulus 4%, mostly too high (57)."}, "notes": ["The constants are the independent ones, in Voigt's notation.", "The first three moduli are a polycrystal's, as Hill's means of Reuss's and Voigt's bounds, and they give the sound speeds and the Debye temperature. The hydrostatic bulk modulus is a single crystal's, in the limit of zero pressure. The minimum conductivity is Cahill's estimate of what vibrations alone would carry in the same solid fully disordered, at high temperature, and isn't the crystal's.", "An elastically stable crystal can still have unstable vibrations.", "The remaining notes are on the crystal's structure and ground state.", "The gap in r²SCAN is typically 20 to 30% too narrow, by our tests."], "values": {"bulk_modulus_GPa": 51.8, "shear_modulus_GPa": 32.0, "young_modulus_GPa": 79.7, "poisson_ratio": 0.24, "elastically_stable": true, "elastic_constants_GPa": {"C11": 84.0, "C12": 35.7, "C44": 38.7}, "density_g_per_cm3": 3.32, "hydrostatic_bulk_modulus_GPa": 51.8, "bulk_modulus_bounds_GPa": [51.8, 51.8], "shear_modulus_bounds_GPa": [31.2, 32.9], "universal_anisotropy_index": 0.27, "bulk_over_shear_modulus": 1.62, "young_moduli_along_x_y_z_GPa": [62.7, 62.7, 62.7], "linear_compressibilities_along_x_y_z_per_TPa": [6.44, 6.44, 6.44], "longitudinal_sound_speed_km_per_s": 5.33, "transverse_sound_speed_km_per_s": 3.11, "mean_sound_speed_km_per_s": 3.44, "debye_temperature_K": 365, "minimum_lattice_thermal_conductivity_W_per_m_K": 0.81}, "structure": {"cell": {"a": 11.479}, "sites": [["Mg", "4a", 0.125, 0.125, 0.125], ["Mg", "8c", 0.4879, 0.4879, 0.4879], ["Ge", "24e", 0.0432, 0.3194, 0.4184], ["P", "8c", 0.3536, 0.3536, 0.3536], ["P", "24e", 0.1048, 0.1339, 0.3709]], "relaxed_in": "r²SCAN", "starting_structure": "a calculated one from the Open Quantum Materials Database"}, "ground_state": {"method": "r²SCAN", "program": "dft", "energy_above_hull_meV_per_atom": 34, "magnetic_order": "none"}, "run_times": {"this_property": ["r²SCAN relaxation in a fixed cell for the elastic constants, 3 runs (68 atoms, 3×3×3 k-mesh): from 56 s (3 steps) to 3.8 min (5 steps) on 16 vCPUs (Intel Xeon), summing to 7.7 min."]}}